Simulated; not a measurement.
{"formula": "Ba3Sn2As4", "space_group": "P2_1/c", "property": "Mössbauer parameters", "of": {"nucleus": "119Sn"}, "method": {"name": "r²SCAN+rVV10", "program": "dft", "known_error": "In our tests its isomer shifts missed 27 measured ones by 0.12 mm/s on average, and its splittings were typically a quarter off, and too large for tin(II)."}, "notes": ["The parameters are for atoms at rest. Velocities are for the γ ray of 23.87 keV. The splitting has the sign of eQVzz, for the excited level's tabulated quadrupole moment Q of −132 mb (Stone, IAEA, INDC(NDS)-0833, 2021). A site's number counts its element's sites in the structure's order.", "The isomer shift is against CaSnO₃ or SnO₂, from the density at the nucleus by a straight line that is fitted to the measured shifts of 27 sites. How well it ranks similar crystals hasn't been tested.", "Spin–orbit coupling is left out, which can move the gradients at and beside Sn. In our tests it moved some heavy elements' by next to nothing, and Bi's in Bi₂Se₃ by over half."], "caution": "The crystal's structure or ground state is in some doubt; see the notes after the results.", "structure": {"cell": {"a": 8.075, "b": 19.899, "c": 7.948, "beta": 112.35}, "sites": [["Ba", "4e", 0.2116, 0.1827, 0.0083], ["Ba", "4e", 0.2588, 0.0646, 0.5122], ["Ba", "4e", 0.2623, 0.5604, 0.5068], ["Sn", "4e", 0.2097, 0.6231, 0.0239], ["Sn", "4e", 0.3154, 0.7416, 0.8996], ["As", "4e", 0.0004, 0.5539, 0.7496], ["As", "4e", 0.0357, 0.6827, 0.2153], ["As", "4e", 0.4881, 0.1999, 0.7852], ["As", "4e", 0.4978, 0.5645, 0.246]], "relaxed_in": "r²SCAN+rVV10", "starting_structure": "a measured one from the Crystallography Open Database"}, "values": {"sites": {"Sn1": {"isomer_shift_mm_per_s": 1.78, "quadrupole_splitting_mm_per_s": -0.73, "Vzz_1e21_V_per_m2": 8.71, "asymmetry": 0.17, "Vzz_axis": "towards a neighbouring As"}, "Sn2": {"isomer_shift_mm_per_s": 1.96, "quadrupole_splitting_mm_per_s": 0.63, "Vzz_1e21_V_per_m2": -7.54, "asymmetry": 0.2, "Vzz_axis": "towards a neighbouring Sn"}}, "mean_isomer_shift_mm_per_s": 1.87}, "ground_state": {"method": "r²SCAN+rVV10", "program": "dft", "energy_above_hull_meV_per_atom": 0, "magnetic_order": "none"}, "notes_on_the_results": {"notes": ["By Löwdin's projections, Sn1's valence shell holds 1.27 s and 2.35 p electrons, of which the p orbital along the axis of Vzz holds 0.74 electrons, and the two across it 0.81 each on average; Sn2's valence shell holds 1.34 s and 2.30 p electrons, of which the p orbital along the axis of Vzz holds 0.84 electrons, and the two across it 0.73 each on average. These counts move charge from anions to cations, so they compare only between sites with like neighbours, and to about 0.03 electron. In our tests an imbalance of under 0.2 electron followed the gradient poorly. In a few test crystals an s electron was worth about +3.6 mm/s of shift, and a p electron −0.4.", "The remaining notes are on the crystal's structure and ground state.", "Learned potentials relaxed some other structures of this formula and put them higher, and DFT didn't calculate them, so one may still be lower.", "At its size, the gap in r²SCAN+rVV10 is typically 20 to 40% too narrow, by our tests, and can be under half the real one."]}, "run_times": {"this_property": ["r²SCAN+rVV10 single point with electric field gradients (36 atoms, 48 k-points): 82 s on 16 vCPUs (AMD EPYC).", "r²SCAN+rVV10 single point (36 atoms, 48 k-points): 83 s on 16 vCPUs (AMD EPYC).", "Together these used 44 vCPU-minutes."]}}